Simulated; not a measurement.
{"formula": "Mn2Al3Si2", "space_group": "Cm", "property": "orbital make-up of the electronic states", "method": {"name": "r²SCAN, with Löwdin's projections of the states", "program": "our DFT code", "known_error": "In our tests on 61 crystals, our DFT code and VASP agreed within 0.05 eV on a centre and 1 point on a share nine times in ten, but another choice of orbitals often changes a share by 10 to 60% of itself, and typically moves a centre by 0.1 eV, or by 0.3 for an early metal's d and 0.7 for a metal's p."}, "notes": ["Our DFT code projects the states on free atoms' orbitals, made orthogonal by Löwdin's method, and our own script averages over energy, so counts and shares are approximate.", "A shell's centre is the mean energy of the middle 80% of its filled states, over all its element's atoms, and its marks are the means around their 10% and 90% points. Its count includes its share of the bonds, so a formally empty shell has one too.", "Energies are from the Fermi level, and states are counted down to −12 eV, or −17 for Al 3p and Si 3p. A shell may have gaps between its marks, so its centre is a mean and needn't be a level. Weight in a distant band can pull a mark far out, and the centre too.", "Densities of states are of both spins, and are converged to about 5%, except beside narrow peaks and in dips. Those at the Fermi level are averaged over about 0.1 eV, so beside a steep edge they take in its tail.", "The rest of the states lies in shells that aren't named, such as most elements' outer s, or in no orbital, as between the atoms. Most metals' empty p shells aren't projected on, so their neighbours' counts and shares take in part of that weight."], "caution": "The crystal's structure or ground state is in some doubt; see the notes after the results.", "values": {"filled_shells": {"Mn 3d": {"electrons_per_atom": 6.2, "centre_eV": -1.58, "lower_mark_eV": -4.1, "upper_mark_eV": -0.4}, "Al 3p": {"electrons_per_atom": 2.1, "centre_eV": -4.12, "lower_mark_eV": -9.0, "upper_mark_eV": -1.0}, "Si 3p": {"electrons_per_atom": 2.8, "centre_eV": -4.77, "lower_mark_eV": -9.6, "upper_mark_eV": -1.4}}, "states_at_the_fermi_level_per_eV_per_atom": 0.28, "mean_states_per_eV_per_atom_in_ranges_from_the_fermi_level": {"−1.5 to 0 eV": 0.83, "−0.3 to 0 eV": 0.54, "0 to 0.3 eV": 0.27, "0 to 1.5 eV": 0.28}, "shares_at_the_fermi_level_percent": {"Mn 3d": 63, "Al 3p": 22, "Si 3p": 4, "the rest": 10}, "states_at_the_fermi_level_per_eV_per_atom_of_its_element": {"Mn 3d": 0.63, "Al 3p": 0.15, "Si 3p": 0.044}}, "structure": {"cell": {"a": 8.225, "b": 3.015, "c": 8.224, "beta": 115.28}, "sites": [["Mn", "2a", 0, 0, 0], ["Mn", "2a", 0.2867, 0, 0.3581], ["Al", "2a", 0.0542, 0, 0.501], ["Al", "2a", 0.2314, 0, 0.8737], ["Al", "2a", 0.4214, 0, 0.7005], ["Si", "2a", 0.5326, 0, 0.2431], ["Si", "2a", 0.7586, 0, 0.127]], "relaxed_in": "r²SCAN", "starting_structure": "a calculated one from the Alexandria database"}, "ground_state": {"method": "r²SCAN", "program": "our DFT code", "energy_above_hull_meV_per_atom": 130, "magnetic_order": "antiferromagnetic"}, "notes_on_the_results": {"notes": ["Within 1.5 eV of the Fermi level the density of states, per eV and atom and averaged over about 0.1 eV, is highest (1.18) at −1.40 eV. It stays above half of that from −2.48 to −0.18 eV, which reaches beyond those 1.5 eV. Within 1.5 eV of the Fermi level it is lowest (0.099) at +0.65 eV.", "The remaining notes are on the crystal's structure and ground state.", "DFT often gives a metal weak moments that the real one lacks, so this one's may not be real."]}, "run_times": {"this_property": ["Our DFT code, r²SCAN single point with density of states (14 atoms, 315 k-points, 1,728-point k-mesh for the density of states, spin-polarised): 4.7 min on 16 vCPUs (AMD EPYC)."]}}